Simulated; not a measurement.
{"formula": "Na2PmYF8", "space_group": "I-4m2", "property": "effective masses", "method": {"name": "r²SCAN without spin–orbit coupling or phonons, as the bare bands' conductivity masses, averaged over each edge's carriers at 300 K", "program": "Our DFT code and BoltzTraP2 26.3.1"}, "notes": ["A carrier's mass is the harmonic mean over directions.", "The distance to the next band is the least at one k-point, among the states within 0.1 eV of the edge.", "Real 4f levels, which are left out, can lie within the gap, and then take the place of a band edge.", "The remaining notes are on the crystal's structure and ground state.", "Pm is calculated as trivalent, with its 4f electrons held in the core, so their moment and levels are left out. Its PAW file is pslibrary's, regenerated with an added f projector that was set by agreement with VASP.", "The gap in r²SCAN is usually too narrow, but the 4f levels that are left out, above all Pr's and Tb's, can really lie inside a wide gap, and make the real one narrower still."], "caution": "Some of these results are doubtful; see the notes after them.", "values": {"electron_mass_mₑ": 0.68, "electron_masses_by_direction_mₑ": {"in the ab plane": 0.65, "along c": 0.74}, "electron_density_of_states_mass_mₑ": 0.64, "effective_density_of_conduction_states_at_300_K_per_cm3": 1.3e+19, "conduction_bottom_at": "Γ", "distance_to_the_next_conduction_band_eV": 0.19, "hole_mass_mₑ": 3.3, "hole_masses_by_direction_mₑ": {"in the ab plane": 4.5, "along c": 2.1}, "hole_density_of_states_mass_mₑ": 3.2, "effective_density_of_valence_states_at_300_K_per_cm3": 1.4e+20, "valence_top_at": "Γ", "distance_to_the_next_valence_band_eV": 0.1}, "structure": {"cell": {"a": 5.466, "c": 10.872}, "sites": [["Na", "2a", 0, 0, 0], ["Na", "2c", 0, 0.5, 0.25], ["Pm", "2b", 0, 0, 0.5], ["Y", "2d", 0, 0.5, 0.75], ["F", "16j", 0.235, 0.2554, 0.6272]], "relaxed_in": "r²SCAN", "starting_structure": "a calculated one from the Alexandria database"}, "ground_state": {"method": "r²SCAN", "program": "our DFT code", "energy_above_hull_meV_per_atom": 28, "magnetic_order_without_4f_moments": "none"}, "notes_on_the_results": {"on_the_method": {"known_error": "We have no test on bands as narrow as its holes', whose masses depend strongly on the functional, and whose real carriers often hop as small polarons."}}, "run_times": {"this_property": ["Our DFT code, r²SCAN single point with band energies, 2 runs (12 atoms, 75 k-points): 18 s (bands at 46 k-points) and 22 s (bands at 39 k-points) on 4 vCPUs (Intel Xeon).", "Our DFT code, r²SCAN single point with band energies, 3 runs (12 atoms, 75 k-points): from 12 s to 21 s (both of those: bands at 320 k-points) on 16 vCPUs (Intel Xeon), summing to 46 s.", "BoltzTraP2, band interpolation and Boltzmann transport (12 atoms, 11 bands, 221 irreducible k-points): 14 s on 4 vCPUs (Intel Xeon).", "Together these used 16 vCPU-minutes."]}}